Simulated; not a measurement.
{"formula": "Ba5Mg18Si13", "space_group": "P-62m", "property": "surface energy and work function", "of": {"face": "(2 1 -3 0)", "terminations": ["BaSi, with BaMg at 0.18 Å beneath it as cut", "BaMg, with Si at 0.22 Å beneath it as cut"]}, "method": {"name": "r²SCAN on a slab", "program": "dft", "known_error": "In our r²SCAN tests, work functions were 0.2 eV too low on average and up to 0.7 (37 faces of 16 crystals), and five elements' mean surface energies within 21% of measurement; compounds' are untested."}, "notes": ["The surface stress is rough: in our test on one face of a metal, it went from 0.8 to 1.9 N/m with the mesh and the thickness.", "The cut breaks 13.3 Ba–Mg (3.54 to 3.84 Å), 9.9 Mg–Mg (3.06 to 3.36 Å), 8.1 Mg–Si (2.67 to 2.83 Å), 7.0 Ba–Si (3.37 to 3.57 Å) and 0.6 Si–Si (2.41 Å) bonds per nm², besides 2.3 Mg–Si (3.16 Å) contacts, for the two new faces together.", "The slab's two sides differ, so its energy and stress are their means, and any pair of numbers is in the order of the terminations.", "The slab is bare and stoichiometric. A learned potential (PET-OMat) chose its cut and starting positions, from which r²SCAN relaxed it, with its middle held. A reconstruction may have been missed, and no other thickness was tried."], "values": {"mean_surface_energy_J_per_m2": 0.94, "work_function_eV": [2.92, 3.24], "mean_tensile_surface_stress_averaged_over_directions_N_per_m": 0.5, "outer_atoms_move_out_from_slab_middle_A": [{"Si": -0.31, "Ba": -0.08}, {"Ba": -0.01, "Mg": -0.12}]}, "structure": {"cell": {"a": 14.515, "c": 4.489}, "sites": [["Ba", "2c", "1/3", "2/3", 0], ["Ba", "3g", 0.1802, 0, 0.5], ["Mg", "3f", 0.559, 0, 0], ["Mg", "3g", 0.7221, 0, 0.5], ["Mg", "6j", 0.1774, 0.8047, 0], ["Mg", "6k", 0.1218, 0.4837, 0.5], ["Si", "1a", 0, 0, 0], ["Si", "3f", 0.3717, 0, 0], ["Si", "3f", 0.8338, 0, 0], ["Si", "6k", 0.167, 0.6925, 0.5]], "relaxed_in": "r²SCAN", "starting_structure": "a calculated one from the Materials Project", "slab": {"atoms": 108, "thickness_A": 14.3, "surface_cell": {"a": 4.49, "b": 38.4, "gamma": 90.0}}}, "ground_state": {"method": "r²SCAN", "program": "dft", "energy_above_hull_meV_per_atom": 3, "magnetic_order": "none"}, "notes_on_the_results": {"notes": ["Another cut of this face gives 0.88 J/m², as the mean of its two sides."]}, "run_times": {"this_property": ["The learned potential PET-OMat, first guess at the structure, which DFT may not use (36 atoms): 16 s on 4 vCPUs (Intel Xeon).", "The learned potential PET-OMat, screening and relaxations of candidate slabs, 4 runs: from 79 s (at most 112 atoms, 1 face) to 5.0 min (at most 112 atoms, 7 faces) on 16 vCPUs, summing to 10 min.", "r²SCAN relaxation in a fixed cell, 5 runs (cell with vacuum): from 80 s (36 atoms, 27 k-points, 6 steps) to 5.2 min (108 atoms, 9 k-points, 7 steps) on 16 vCPUs (Intel Xeon), summing to 16 min.", "r²SCAN single point, 8 runs: from 60 s (36 atoms, 351 k-points) to 9.6 min (108 atoms, 26 k-points, cell with vacuum) on 16 vCPUs (Intel Xeon), summing to 28 min.", "Together these used 14 vCPU-hours.", "These runs were for 5 cuts of its faces together."]}}